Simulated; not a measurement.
{"formula": "Sc3CoSn", "space_group": "P6_3/mmc", "property": "altermagnetism and spin splitting", "method": {"name": "r²SCAN", "program": "dft", "known_error": "Its classing of a given order agreed with a second analysis for all 137 antiferromagnets in our tests, and r²SCAN overstated the largest splitting by 40% in the one metal that we set against photoemission (Yang et al., arXiv:2405.12575)."}, "notes": ["The remaining notes are on the crystal's structure and ground state.", "r²SCAN puts the magnetic metals Cr, Fe and Co too low in energy beside many of their compounds, so one that has been made can seem unstable, most of all where that element is among its competing phases."], "caution": "The crystal's structure or ground state is in some doubt; see the notes after the results.", "values": {"is_altermagnet": true, "largest_spin_moment_within_a_sphere_μB": 0.25, "wave_type": "g", "mean_splitting_in_the_top_1_eV_of_filled_states_eV": 0.03, "mean_splitting_in_the_bottom_1_eV_of_empty_states_eV": 0.019, "largest_splitting_in_those_filled_states_eV": 0.192, "largest_spin_polarisation_of_a_current_percent": 0, "is_clearly_below_other_sorts_of_order": false, "best_other_order_less_best_altermagnet_meV_per_magnetic_atom": 3.7}, "structure": {"cell": {"a": 6.898, "c": 5.07}, "sites": [["Sc", "6h", 0.8257, 0.6514, 0.25], ["Co", "2a", 0, 0, 0], ["Sn", "2c", "1/3", "2/3", 0.25]], "relaxed_in": "r²SCAN", "starting_structure": "a calculated one from the Alexandria database"}, "ground_state": {"method": "r²SCAN", "program": "dft", "energy_above_hull_meV_per_atom": 103, "magnetic_order": "antiferromagnetic"}, "notes_on_the_results": {"notes": ["In the calculated order, spins are opposed in all of the Co–Co pairs at 2.54 Å. The real crystal's pattern can be another.", "It is an altermagnet, of g-wave type. No translation or inversion takes one spin's atoms to the other's, but a sixfold screw rotation does. So the two spins' bands are split, with a sign that changes across four surfaces through Γ. Of the orders that were searched, the best that isn't an altermagnet lies 4.1 meV per Co higher. That compares the best order of each sort on the structure and k-points of the search's rougher runs, and so leaves out what each gains by relaxing. The two oppose about the same shares of the near pairs of spins, so a list of orders by those shares may show them as one. An order that alternates from cell to cell is no altermagnet. For each of the 3 distinct ways to double the cell, the one that is most like this order was also run, with no atom moved from this order's own relaxed structure. The lowest of those, which alternates across the (100) planes, lies within 4 meV per Co of it, which is too close to rank. The energy that is given for the best other order counts the lowest of the doubled cells too.", "The splittings leave out spin–orbit coupling, and are between each band and the same band of the other spin at its k-point. A mean splitting is over a mesh of 1,009 k-points that is skewed to keep off the planes where symmetry allows no splitting. The largest splitting found in the top 1 eV of the filled states is 0.19 eV, between −0.72 and −0.53 eV from the Fermi level, at a point near k = (0.32, 0, 0.22). Bands are paired in order of energy, which understates a splitting where they cross. By its symmetry, a current is unpolarised in every direction. Here k is in the reciprocal axes of the conventional cell.", "The remaining notes are on the crystal's structure and ground state.", "DFT often gives a metal weak moments that the real one lacks, so this one's may not be real."]}, "run_times": {"this_property": ["r²SCAN single point with band energies (10 atoms, 490 k-points, bands at 504 k-points, spin-polarised): 50 s on 16 vCPUs (Intel Xeon).", "r²SCAN single point (10 atoms, 288 k-points, spin-polarised): 64 s on 4 vCPUs (Intel Xeon).", "r²SCAN single point, 5 runs (20 atoms, 144 k-points, spin-polarised): 52 to 87 s each on 16 vCPUs (Intel Xeon), summing to 5.7 min.", "Together these used 1.8 vCPU-hours."]}}